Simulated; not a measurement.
{"formula": "V6AuAl", "space_group": "Pm-3", "property": "plasma frequency and Fermi velocity", "method": {"name": "r²SCAN", "program": "The DFT code and BoltzTraP2 26.3.1", "known_error": "In our tests on 28 metals, its plasma frequencies missed the measured ones by 13% in the median and were mostly too high, most of all in the magnets Fe and FeSn, at 1.7 and 2.6 times the measured."}, "notes": ["BoltzTraP2 interpolated the bands from 892 irreducible k-points. The sums over the Fermi surface are at 300 K, without spin–orbit coupling, averaged over magnetic domains. The plasma frequency is Drude's, unscreened. All electrons are taken to have one mean free path λ, which isn't calculated. Correlations that make electrons heavier are left out.", "These are the figures of the magnetic order that is given, and can change much with that order.", "The remaining notes are on the crystal's structure and ground state.", "r²SCAN can give a metal moments that are too large, or that the real one lacks, and can choose the wrong order."], "caution": "The crystal's structure or ground state is in some doubt; see the notes after the results.", "structure": {"cell": {"a": 4.85}, "sites": [["V", "6f", 0.2521, 0, 0.5], ["Au", "1a", 0, 0, 0], ["Al", "1b", 0.5, 0.5, 0.5]], "relaxed_in": "r²SCAN", "starting_structure": "a calculated one from the Open Quantum Materials Database"}, "values": {"plasma_frequency_eV": 2.1, "rms_fermi_velocity_1e5_m_per_s": 1.39, "resistivity_times_mean_free_path_1e-16_ohm_m2": 17.0}, "ground_state": {"method": "r²SCAN", "program": "dft", "energy_above_hull_meV_per_atom": 39, "magnetic_order": "antiferromagnetic"}, "notes_on_the_results": {"notes": ["On their own k-mesh, these sums have 1.24 states per eV and atom at the Fermi level.", "The remaining notes are on the crystal's structure and ground state.", "In its magnetic order, a distortion strains the crystal by up to 1.0% and shifts atoms by up to 0.03 Å, which is averaged out in the structure that is given."]}, "run_times": {"this_property": ["r²SCAN single point with band energies, 5 runs (8 atoms, 864 k-points, spin-polarised): from 28 s (bands at 120 k-points) to 52 s (bands at 892 k-points) on 16 vCPUs (AMD EPYC), summing to 3.4 min.", "BoltzTraP2, band interpolation and Boltzmann transport, 3 runs (8 atoms, 10 bands): from 5 s (120 irreducible k-points) to 7 s (892 irreducible k-points) on 4 vCPUs (AMD EPYC), summing to 18 s.", "Together these used 56 vCPU-minutes."]}}